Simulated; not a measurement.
{"formula": "RbNa2LaCl6", "space_group": "R3", "property": "effective masses", "method": {"name": "r²SCAN+rVV10 without spin–orbit coupling or phonons, as the bare bands' conductivity masses, averaged over each edge's carriers at 300 K", "program": "The DFT code and BoltzTraP2 26.3.1"}, "notes": ["A carrier's mass is the harmonic mean over directions.", "The distance to the next band is the least at one k-point, among the states within 0.1 eV of the edge.", "Values are capped at 50 mₑ. A heavier mass is only rough, and the interpolation's noise can make it far too light.", "Coordinates of k are in the reciprocal axes of the conventional cell.", "The remaining notes are on the crystal's structure and ground state.", "The gap of a halide in r²SCAN+rVV10 is typically 25 to 35% too narrow, by our tests."], "caution": "Some of these results are doubtful; see the notes after them.", "values": {"electron_mass_mₑ": "over 50", "electron_masses_by_direction_mₑ": {"in the ab plane": "over 50", "along c": "over 50"}, "electron_density_of_states_mass_mₑ": 46, "effective_density_of_conduction_states_at_300_K_per_cm3": 7.8e+21, "conduction_bottom_at": "Γ", "distance_to_the_next_conduction_band_eV": 0.05, "hole_mass_mₑ": 9.7, "hole_masses_by_direction_mₑ": {"in the ab plane": 7.3, "along c": 28}, "hole_density_of_states_mass_mₑ": 17, "effective_density_of_valence_states_at_300_K_per_cm3": 1.8e+21, "valence_top_at": "near k = (0, 0.39, 0.61)", "distance_to_the_next_valence_band_eV": 0.0}, "structure": {"cell": {"a": 7.25, "c": 19.152}, "sites": [["Rb", "3a", 0, 0, 0], ["Na", "3a", 0, 0, 0.2133], ["Na", "3a", 0, 0, 0.7255], ["La", "3a", 0, 0, 0.5249], ["Cl", "9b", 0.0205, 0.3415, 0.7957], ["Cl", "9b", 0.0977, 0.7469, 0.2909]], "relaxed_in": "r²SCAN+rVV10", "starting_structure": "a calculated one from the Alexandria database"}, "ground_state": {"method": "r²SCAN+rVV10", "program": "dft", "energy_above_hull_meV_per_atom": 66, "magnetic_order": "none"}, "notes_on_the_results": {"notes": ["The conduction band comes within 0.02 eV of its bottom at a point near k = (0, 0.39, 0.61) too.", "Electrons, whose edge lies at Γ: 2100 mₑ in the ab plane and 6700 along c, with a harmonic mean of 2800. Their band comes within 0.02 eV of that edge at a point near k = (0, 0.39, 0.61), where the gap counts as direct. Their density-of-states mass, with all bands and valleys, is 46.0 mₑ. At the edge's own wavevector, the next band lies 0.05 eV higher. Among the states within 0.1 eV of the edge, that vertical distance is no smaller.", "HSE06 puts a band edge in another valley, so the masses may differ from these.", "With spin–orbit coupling the conduction bottom is at a point near k = (0, 0.06, 0.69), so the electrons' masses may differ from these."], "on_the_method": {"known_error": "We have no test on bands as narrow as its electrons' and holes', whose masses depend strongly on the functional, and whose real carriers often hop as small polarons."}}, "run_times": {"this_property": ["r²SCAN+rVV10 single point with band energies, 2 runs (10 atoms, 50 k-points): 9 s (bands at 1 k-point) and 21 s (bands at 40 k-points) on 4 vCPUs (Intel Xeon).", "r²SCAN+rVV10 single point with band energies, 4 runs (10 atoms, 50 k-points): from 11 s (bands at 43 k-points) to 36 s (bands at 320 k-points) on 16 vCPUs (Intel Xeon), summing to 89 s.", "BoltzTraP2, band interpolation and Boltzmann transport (10 atoms, 15 bands, 309 irreducible k-points): 13 s on 4 vCPUs (AMD EPYC).", "Together these used 27 vCPU-minutes."]}}